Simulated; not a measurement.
{"film": "Co", "face": "Co(0001)", "precursor": "CoCp2", "co_reactants": ["CH3CH(CH3)OH"], "abbreviations": {"CpH": "cyclopentadiene, C5H6", "Cp": "cyclopentadienyl, C5H5"}, "about": "A calculated cycle of thermal atomic layer deposition (ALD), in growth on one face of the film itself, so it says nothing of nucleation on another material. Its values are calculated, and use a measurement only where they say so. The precursor and the process may never have been tried, and volatility wasn't calculated. * marks an adsorbed species, (g) a gas and (s) a solid. Formulas show which atoms are joined, and no multiple bonds.", "caveat": "In rev-vdW-DF2's tests of this slab with Cl, CO and an adatom, a finer k-mesh than the energies' moved an energy of adsorption by up to 0.02 eV (1.2%), a wider cell (where the site was the same) by 0.01 eV (0.7%), and more held layers by 0.02 eV (0.9%), where the percentages are of those energies' mean size. r²SCAN+rVV10 makes the clean slab a stronger magnet than rev-vdW-DF2 does (1.80 μB an atom against 1.67), and can stand apart on it: counted from CH₄ and H₂, it puts a C atom 0.67 eV higher, against at most 0.13 on the pure metals without spin.", "series": ["Thermal ALD on Co(0001) with CH3CH(CH3)OH, in which the metal's precursor changes", "Thermal ALD on Co(0001) from CoCp2, in which the co-reactant changes", "Thermal ALD from CoCp2 and CH3CH(CH3)OH, in which the film or its face changes"], "conditions": "CoCp2 at 10 Pa for 2 s, then CH3CH(CH3)OH at 100 Pa for 10 s, each followed by 5 s in vacuum.", "method": {"slab": "The slab was cut from the crystal at rev-vdW-DF2's lattice (a = 2.478, c = 4.003 Å), and is 6.0 Å thick, with its lowest 50% of atoms held. It's a magnet in rev-vdW-DF2, with up to 1.7 μB on an atom, and the learned potentials that proposed its structures take no spin.", "dft": "Plane-wave PAW DFT in our DFT code. Each adsorbed fragment and each step was calculated alone on a slab about 11 to 14 Å wide. Learned potentials proposed poses and paths, and rev-vdW-DF2 gave the structures and the adsorbates' harmonic vibrations. r²SCAN+rVV10, optB88-vdW and RPBE are single points on those. optB88-vdW is close kin to rev-vdW-DF2, so their agreement shows little. RPBE has no dispersion, and can leave a molecule unbound on those structures, which acts as a false barrier to its landing, so its kinetics means little for bulky precursors.", "network": "The steps were listed by rule: the loss of each ligand, the scissions of small fragments, chosen transfers of H and of ligands, and the ways to volatile products. A step outside that list may be faster. A metal complex or silane that any of our cycles doses is taken only in the pose in which it lands, even where a step makes it on the face. Some have a form that is lower by 0.2 to about 2 eV, so such a step can be far too slow. A larger ligand breaks down only by the one or two routes that a rough search with the learned potential PET-MAD found easiest, and takes H in one order. That choice matters: for one Ru precursor, adding other cycles' carbon fragments cut the growth 7 to 600 times, and the precursor's own deposition thousands of times.", "rates": "Harmonic transition-state theory, on the adsorbates' own modes less a saddle's lowest, with those under 50 cm⁻¹ raised to that, and ideal gases with their full entropy. There's no tunnelling, and equivalent paths count once. Diffusion and a molecule's landing in its adsorbed state are assumed to have no barrier. An atom joins or leaves a solid, with no barrier, as a bare adatom. On a flat face a lone one usually lies well above the solid, so the last ligand may leave more easily at a real step or island. A metal atom can also do so with one of the face's O, as at a kink, and in a further run with one halogen. Either can give etching, which may or may not be real. Where DFT's layers of a compound film's own elements, or of Al or Zn, gather into islands, atoms also pass straight between those and the solids, which can speed etching as well as growth, though a step's values are a lone adatom's. Other atoms first have to leave theirs.", "simulation": "Our own mean-field rate equations, with 15 sites a nm² and nothing fitted to measurements, ran from the clean face for up to 100 cycles. Residues can go on building up for thousands, so even a growth that isn't marked as still changing may later fall, or stop. By-products never return, one with a metal, Si or B but no C or H leaves no faster than its vapour pressure in that functional allows (where it isn't also a reactant, and the calculated solids and 100 Pa of O2 can make it up; RPBE's is often many powers of ten above the others', and can give false etching), and the face keeps its structure. In a cycle, residues stay on top and block the face, and a solid that their chemical potentials favour is only noted. The precursor was also run by itself, on the steps that all its cycles on this face share, and once more with its metal's carbides, nitrides, oxides and phosphides free to grow and one atomic layer of the film within reach. Any carbon of its own can also become graphite, with no barrier, in a third such run, and in no other. In those three its own O, and its N except on a nitride, are crowded as its other fragments are. No other solid has a surface of its own, so the model can miss the growth of an oxide that ends a real window. The cycles ended sooner only where they repeated exactly, or were very slow to integrate. Any others are marked as still changing if their deposit varied by over 5% plus 0.005 atoms a nm² in the last 30, unless they swing. A swing's mean can depend on the time steps. Bare foreign adatoms that are under 1e-20 a site name no solid, unless the face also holds islands of them, or bare carbon chains.", "crowding": "A fragment's binding weakens as in DFT's layers of it, or of one with the same two or more atoms other than H, and steeply beyond the densest, which a small cell can make too sharp for a large ligand. Any other, and NH3, is raised by the layer's spreading pressure times its van der Waals footprint, and if it's volatile by at most its binding. Any attraction in DFT's layers is left out, unless single atoms gather into islands. A gas with a calculated vapour pressure counts as volatile above 1e-4 Pa, a sharp switch that can itself start or stop the growth. Only this cycle's own layers lend their curves, so another cycle on this face may crowd the same fragment differently. A molecule that may lie on top of the layer takes almost no room, so one that evaporates slowly can pile up past a layer. A metal complex's saddle is raised as its reactants are, and any other by the mean of its two sides. There are no hydrogen bonds between unlike species, so NH3 and H2O are hindered too much. In 5678 of our rev-vdW-DF2 calculations of a fragment or a saddle in a layer of another, made after this rule was chosen, the mean rise was 0.52 eV, and 0.80 eV by this rule, whose mean error was 0.50 eV (77% of the rises' mean size). 40% of those layers were of O, CO, Cl or F, and 75% on pure metals. A full layer can jam, since a step's products need their whole size in it, which can give a false lack of growth. Growth can be very sensitive to those sizes: making one residue 7% smaller cut one cycle's a hundredfold, and giving fragments that differ only in H their own sizes, in place of one, moved some onsets by over 200 K, in several functionals alike. The model also assumes that H crowds only H, that bare metal atoms crowd only each other, that a co-reactant's own O, N, halogen, Si, B, Al or Zn species crowd only each other (but for O beside a halide or oxide precursor), and that all the rest crowd each other. In DFT's layers those groups do crowd each other. The assumption stands in for a real layer's defects and for reactions on top of it, so the groups' amounts can add up to more than a real face holds. One further run has a single group. Where a layer was calculated in two cells, and its lone fragment binds more strongly in the wider one than in the narrower, that gain is left out, as is any smaller repulsion."}, "checks_against_measurements": ["This model missed our pass mark against published processes (70% of each outcome right, and temperatures within 50 K, better than guessing their median and 75% in order). So did an earlier version, whose cases guided its changes. It ran at its own doses, on flat faces, and is fitted to no case, but wasn't built blind to any. Growth counted, self-limited or not, at any temperature that the paper tried, unless one foreign solid stayed favoured. The figures are rev-vdW-DF2's. Its new cases are too few for a pass. Of 6 processes that grew the metal, it grew it in 3, but all of those are just old cases with one more dose. In 6 that grew an oxide or a nitride, it grew no metal, but nothing else either. For 7 precursors, its temperatures of decomposition were a mean 219 K from the published ones (42% of the absolute temperature; +162 K with its sign), or 120 K (23%; +40 K) if their carbon can become graphite, against 85 K for guessing their median. Many of the published ones are only upper bounds, and one is disputed. On the old cases, which are no test of the changes, it grew the metal in 19 of the 24 that did (RPBE in 4, and rev-vdW-DF2 in 2 if every adsorbate crowds every other), and wrongly in 3 of the 11 that didn't. It was off by 78 K (16%; +58 K) in 18 lowest reported temperatures of growth, against 47 K for guessing, and by 267 K (50%; +255 K) in 8 of decomposition, or 126 K (24%; +37 K) with graphite, against 86 K. Temperatures outside 50 to 650 °C count as those ends, and without graphite 9 of the 15 precursors didn't decompose below 650 °C. Most of the processes that grew the metal burn the ligands of Ru, Rh or Ir, and none confirms the model's growth from a chloride, or of a silicide or an aluminide.", "The model also missed our pass mark on published processes for Co, Cu, Ni, Pt, W and four nitrides, with no silicide or aluminide among them. They were listed beforehand, but the model was then changed after runs on closely related cycles, and a few weren't calculated. In rev-vdW-DF2 it grew the metal in 13 of 15 that did (7 if every adsorbate crowds every other, and 4 in RPBE), though two of those were only a Cu precursor's own decomposition. The count stayed at 13 until more of nitrogen's steps were added, which made it 14, but that came after these results had been seen, so the gain is no test. It grew the metal in just 2 of 12 more that had been set aside as poorer tests. It grew a conducting nitride in 2 of 10 that did, and only from 450 °C. Of 28 that gave an oxide, another nitride or nothing, it wrongly grew the conductor in 11 (4 with that crowding), and nothing in 14. With O₂ or O₃ as the only co-reactant, all 12 processes of Co, Cu, Ni and W really gave oxides, but it gave the metal in 7. It was off by a mean 122 K (23% of the absolute temperature; +89 K with its sign) in 11 lowest reported temperatures of growth, most of all on the nitrides, against 79 K for guessing their median. In 11 temperatures of decomposition, many only bounds and none on Cu or Ni, it was off by 264 K (51%; +264 K), or 135 K (26%; +84 K) with graphite, against 66 K. Those figures count as 650 °C the 2 that didn't grow below that, and the 7 that didn't decompose (1 with graphite).", "Against the tabulated enthalpies of 26 whole reactions of 12 precursors (halides, carbonyls and RuO₄), for each molecule of precursor, the mean absolute error was 1.57 eV (47% of the mean size) in rev-vdW-DF2, 1.59 (47%) in r²SCAN+rVV10, 1.94 (57%) in optB88-vdW and 1.76 (52%) in RPBE. Every one was too far uphill in every method, so the methods' spread doesn't show this error. VASP repeated three of them in all but RPBE, and was a further 0.05 to 0.36 eV uphill (2% to 13% of the error). In rev-vdW-DF2, 93 differences between them of over 0.3 eV (5.1 on average) were 15% off, and 95% had the right sign. So rev-vdW-DF2 missed our pass mark (0.5 eV and 15%). For 3 that burn two precursors' ligands, the mean absolute error was 5.53 eV (8.9% of the mean size) in rev-vdW-DF2, 4.46 (7.1%) in r²SCAN+rVV10, 5.67 (9.1%) in optB88-vdW and 4.88 (7.8%) in RPBE. So rev-vdW-DF2 missed our pass mark (the same).", "Against 15 barriers of small molecules on Ru, Rh, Ir and NiAl, derived from measurements (three are those of functionals that match molecular beams, one of them RPBE), the mean absolute error was 0.41 eV (46% of the mean size) in rev-vdW-DF2, 0.50 (55%) in r²SCAN+rVV10, 0.35 (39%) in optB88-vdW and 0.16 (18%) in RPBE. On average rev-vdW-DF2 put the 7 from the gas 0.56 eV (77%) too low, the 5 splittings on the surface 0.29 eV (31%) too low and the 3 recombinations 0.28 eV (22%) too high. In rev-vdW-DF2, 29 differences between them of over 0.2 eV (0.87 on average) were 58% off, and 86% had the right sign. So rev-vdW-DF2 missed our pass mark (0.2 eV and 25%, with differences under 50% off and 85% right in sign). RPBE met it. Trends between faces are barely tested. No measured case had a halogen, a precursor or a large ligand, or was on Mo or a silicide.", "Against 9 binding energies of H, O and small molecules on Ru, Rh and Ir, derived from measurements, the mean absolute error was 0.33 eV (29% of the mean size) in rev-vdW-DF2, 0.49 (43%) in r²SCAN+rVV10, 0.33 (29%) in optB88-vdW and 0.29 (25%) in RPBE. In rev-vdW-DF2, all of them were too strong. RPBE's error is mostly that of NH₃ and two alkanes, which it binds too weakly or not at all. In rev-vdW-DF2, 7 differences between them of over 0.2 eV (0.61 on average) were 25% off, and 100% had the right sign. So rev-vdW-DF2 missed our pass mark (0.2 eV and 25%, with differences under 50% off and 85% right in sign). Trends between faces are barely tested. No measured case had a halogen, a precursor or a large ligand, or was on Mo or a compound."], "this_network": {"fragments": 74, "steps": {"with a saddle": 98, "with no saddle on their lowest proposed path": 2, "with an estimated top": 3}, "layers": 12}, "how_steps_are_given": "Each functional's list is the reaction energy and the barrier (electronic, in eV), and log10 of the rate constant per second at 200, 300 and 400 °C. All are for the bare face, and count from reactants that lie apart, so crowding changes them. A rate is the constant times each reactant's coverage, and a landing's is for one site at its dose's pressure. The bonds and the prefactor are rev-vdW-DF2's, and the prefactor goes with the electronic barrier at 300 °C. The lists of fastest steps rank only scissions, chosen transfers and desorption, and not additions or most other reverse steps, which may be faster.", "cycle": {"simulation": "rev-vdW-DF2's at 400 °C", "outcome": "no growth of Co, with solid C favoured", "route": "A closed route for one unit of film, which doesn't run at any useful rate. It's pieced together from the commonest steps in any of that simulation's cycles, with a preference for taking up a co-reactant and for ordinary by-products.", "net": {"reaction": "CoCp2(g) + CH3CH(CH3)OH(g) → Co(s) + 2 CpH(g) + CH3C(CH3)O(g)", "electronic energy, and free energy at 200, 300 and 400 °C with each gas at 1 bar, in eV": {"rev-vdW-DF2": [0.36, -0.57, -0.74, -0.91], "r²SCAN+rVV10": [0.58, -0.34, -0.52, -0.68], "optB88-vdW": [0.29, -0.64, -0.81, -0.98], "RPBE": [0.03, -0.9, -1.07, -1.24]}, "agreement": "The functionals agree on the sign at 300 °C, where they differ by up to 0.55 eV, or 70% of its mean size.", "by_other_methods": {"about": "Enthalpy at 298 K, partly from measurement. The gases and the solid's free atoms are in each method, in Gaussians, with rev-vdW-DF2's vibrations. The atoms condense by their elements' measured enthalpies of sublimation (CRC Handbook, 2000), and a compound forms from its elements in rev-vdW-DF2. It has no spin–orbit coupling, whose lowering of a heavy atom would put deposition further downhill. No rate or simulation uses it. Against the tabulated enthalpies of 12 reductions of gaseous halides and oxides by H₂, the mean absolute error was 0.46 eV (20% of the mean size) in ωB97M-V, 0.55 (23%) in ωB97M(2) and 0.35 (15%) in CCSD(T). So ωB97M-V missed our pass mark (0.5 eV and 15%). On the 26 reactions by which the slabs' methods were checked, the mean absolute error was 0.72 eV (21% of the mean size) in ωB97M-V, 0.85 (25%) in ωB97M(2) and 0.32 (9.4%) in CCSD(T). On the 3 that burn ligands, the mean absolute error was 1.68 eV (2.7% of the mean size) in ωB97M-V, 1.68 (2.7%) in ωB97M(2) and 0.32 (2.1%) in CCSD(T) (on the 1 that gave a value). No scored case had Rh or Ir. The double hybrid ωB97M(2) can break down on Ni and Co complexes: it gives 4.0 eV for Ni(CO)4 → Ni + 4 CO, over twice CCSD(T)'s 1.9. No scored case had Co.", "enthalpy_at_25_°C_eV": {"ωB97M-V": -0.18, "ωB97M(2)": 1.56}}}, "doses": [{"dose": "CoCp2", "sum": "CoCp2(g) + 2 CCHCC* → Co(s) + 2 CpH(g) + 8 C*", "steps": [{"step": "CoCp2(g) → CoCp2*", "rev-vdW-DF2": [-1.39, 0.0, 3.8, 3.7, 3.7], "r²SCAN+rVV10": [-1.31, 0.0, 3.8, 3.7, 3.7], "optB88-vdW": [-1.42, 0.0, 3.8, 3.7, 3.7], "RPBE": [-0.11, 0.0, -0.6, -0.5, -0.4]}, {"step": "CoCp2* → Co(cyclo[CCHCHCHCH])(Cp)* + H*", "rev-vdW-DF2": [-1.62, 0.27, 11.1, 11.3, 11.5], "r²SCAN+rVV10": [-1.8, 0.34, 10.3, 10.6, 10.9], "optB88-vdW": [-1.44, 0.4, 9.7, 10.2, 10.5], "RPBE": [-0.49, 0.69, 6.6, 7.6, 8.3], "bonds_at_the_saddle": "C–H 1.52 Å", "log10_prefactor": 13.7}, {"step": "Co(cyclo[CCHCHCHCH])(Cp)* → Co(Cp)* + cyclo[CCHCHCHCH]*", "rev-vdW-DF2": [0.67, 0.8, 4.9, 6.3, 7.4], "r²SCAN+rVV10": [0.78, 0.78, 5.6, 7.0, 7.9], "optB88-vdW": [0.64, 0.76, 5.3, 6.7, 7.6], "RPBE": [0.47, 0.68, 6.1, 7.4, 8.3], "bonds_at_the_saddle": "Co–C 2.89 Å", "log10_prefactor": 13.3}, {"step": "Co(Cp)* → Co* + (Cp)*", "rev-vdW-DF2": [0.11, 0.52, 7.3, 8.1, 8.6], "r²SCAN+rVV10": [0.1, 0.55, 7.0, 7.9, 8.5], "optB88-vdW": [0.24, 0.66, 5.8, 6.9, 7.6], "RPBE": [0.72, 1.23, -0.3, 1.8, 3.3], "bonds_at_the_saddle": "Co–C 2.63 Å", "log10_prefactor": 12.6}, {"step": "CCHCC* → CHC* + C2*", "times": "2", "rev-vdW-DF2": [0.23, 1.18, 1.1, 3.3, 4.8], "r²SCAN+rVV10": [0.07, 1.17, 1.2, 3.4, 4.9], "optB88-vdW": [0.24, 1.2, 0.9, 3.1, 4.6], "RPBE": [0.28, 1.25, 0.4, 2.7, 4.3], "bonds_at_the_saddle": "C–C 1.99 Å", "log10_prefactor": 13.7}, {"step": "CHC* → C2* + H*", "times": "2", "rev-vdW-DF2": [0.48, 1.22, 1.7, 3.8, 5.3], "r²SCAN+rVV10": [0.34, 1.28, 1.1, 3.3, 4.9], "optB88-vdW": [0.49, 1.25, 1.4, 3.5, 5.1], "RPBE": [0.53, 1.31, 0.8, 3.1, 4.7], "bonds_at_the_saddle": "C–H 1.69 Å", "log10_prefactor": 14.6}, {"step": "cyclo[CCHCHCHCH]* + H* → (Cp)*", "rev-vdW-DF2": [-0.62, 0.5, 8.3, 9.3, 9.9], "r²SCAN+rVV10": [-0.69, 0.68, 6.4, 7.7, 8.6], "optB88-vdW": [-0.66, 0.51, 8.2, 9.2, 9.9], "RPBE": [-0.69, 0.52, 8.1, 9.1, 9.7], "bonds_at_the_saddle": "C–H 1.81 Å", "log10_prefactor": 13.7}, {"step": "(Cp)* + H* → CpH*", "times": "2", "rev-vdW-DF2": [0.6, 0.84, 3.9, 5.5, 6.6], "r²SCAN+rVV10": [0.61, 0.91, 3.1, 4.8, 6.0], "optB88-vdW": [0.55, 0.88, 3.5, 5.1, 6.3], "RPBE": [0.48, 0.85, 3.7, 5.3, 6.5], "bonds_at_the_saddle": "C–H 1.42 Å", "log10_prefactor": 12.8}, {"step": "CpH* → CpH(g)", "times": "2", "rev-vdW-DF2": [1.7, 1.7, -0.3, 2.8, 4.9], "r²SCAN+rVV10": [1.83, 1.83, -1.7, 1.6, 3.9], "optB88-vdW": [1.56, 1.56, 1.2, 4.0, 6.0], "RPBE": [0.16, 0.16, 13.0, 13.1, 13.1], "log10_prefactor": 17.7}, {"step": "C2* → 2 C*", "times": "4", "rev-vdW-DF2": [0.29, 1.45, -2.0, 0.7, 2.5], "r²SCAN+rVV10": [1.29, 2.15, -9.4, -5.5, -2.7], "optB88-vdW": [0.31, 1.49, -2.4, 0.3, 2.2], "RPBE": [0.58, 1.64, -4.0, -1.0, 1.1], "bonds_at_the_saddle": "C–C 1.90 Å", "log10_prefactor": 13.4}, {"step": "Co* → Co(s)", "reaction_energy_eV": {"rev-vdW-DF2": -1.03, "r²SCAN+rVV10": -0.95, "optB88-vdW": -0.98, "RPBE": -0.94}}]}, {"dose": "CH3CH(CH3)OH", "sum": "CH3CH(CH3)OH(g) + 8 C* → CH3C(CH3)O(g) + 2 CCHCC*", "steps": [{"step": "CH3CH(CH3)OH(g) → CH3CH(CH3)OH*", "rev-vdW-DF2": [-0.7, 0.0, 5.0, 5.0, 4.9], "r²SCAN+rVV10": [-0.85, 0.0, 5.0, 5.0, 4.9], "optB88-vdW": [-0.78, 0.0, 5.0, 5.0, 4.9], "RPBE": [0.08, 0.08, 0.0, 0.4, 0.7]}, {"step": "CH3CH(CH3)OH* → CH3CH(CH3)O* + H*", "rev-vdW-DF2": [-0.89, 0.73, 6.9, 8.0, 8.7], "r²SCAN+rVV10": [-1.15, 0.71, 7.1, 8.1, 8.9], "optB88-vdW": [-0.87, 0.78, 6.4, 7.6, 8.4], "RPBE": [-0.53, 0.96, 4.5, 6.0, 7.0], "bonds_at_the_saddle": "O–H 1.26 Å", "log10_prefactor": 14.4}, {"step": "CH3CH(CH3)O* → CH3C(CH3)O* + H*", "rev-vdW-DF2": [0.31, 0.87, 5.4, 6.7, 7.7], "r²SCAN+rVV10": [0.34, 0.99, 4.1, 5.6, 6.7], "optB88-vdW": [0.4, 0.98, 4.2, 5.8, 6.9], "RPBE": [0.58, 1.12, 2.7, 4.5, 5.8], "bonds_at_the_saddle": "C–H 1.57 Å", "log10_prefactor": 14.3}, {"step": "CH3C(CH3)O* → CH3C(CH3)O(g)", "rev-vdW-DF2": [0.92, 0.92, 9.0, 10.6, 11.7], "r²SCAN+rVV10": [1.22, 1.22, 5.8, 7.9, 9.4], "optB88-vdW": [0.93, 0.93, 8.8, 10.5, 11.6], "RPBE": [-0.34, 0.0, 13.0, 13.1, 13.1], "log10_prefactor": 18.7}, {"step": "2 C* → C2*", "times": "4", "rev-vdW-DF2": [-0.29, 1.16, 1.1, 3.2, 4.8], "r²SCAN+rVV10": [-1.29, 0.87, 4.3, 5.9, 7.0], "optB88-vdW": [-0.31, 1.18, 0.9, 3.1, 4.6], "RPBE": [-0.58, 1.06, 2.2, 4.2, 5.5], "bonds_at_the_saddle": "C–C 1.90 Å", "log10_prefactor": 13.5}, {"step": "C2* + H* → CHC*", "times": "2", "rev-vdW-DF2": [-0.48, 0.74, 5.9, 7.3, 8.3], "r²SCAN+rVV10": [-0.34, 0.94, 3.8, 5.6, 6.8], "optB88-vdW": [-0.49, 0.76, 5.7, 7.1, 8.1], "RPBE": [-0.53, 0.78, 5.5, 7.0, 8.0], "bonds_at_the_saddle": "C–H 1.69 Å", "log10_prefactor": 13.9}, {"step": "CHC* + C2* → CCHCC*", "times": "2", "rev-vdW-DF2": [-0.23, 0.95, 2.9, 4.7, 5.9], "r²SCAN+rVV10": [-0.07, 1.1, 1.3, 3.3, 4.8], "optB88-vdW": [-0.24, 0.97, 2.7, 4.5, 5.8], "RPBE": [-0.28, 0.98, 2.6, 4.4, 5.7], "bonds_at_the_saddle": "C–C 1.99 Å", "log10_prefactor": 13.0}]}]}, "competing_reactions": {"fastest_steps_of_each_reactant_and_ligand": {"CoCp2*": [{"step": "CoCp2* → Co(cyclo[CCHCHCHCH])(Cp)* + H*", "values": "as above"}, {"step": "CoCp2* → CoCp2(g)", "rev-vdW-DF2": [1.39, 1.39, 3.7, 6.0, 7.7], "r²SCAN+rVV10": [1.31, 1.31, 4.5, 6.7, 8.3], "optB88-vdW": [1.42, 1.42, 3.4, 5.8, 7.4], "RPBE": [0.11, 0.11, 13.0, 13.1, 13.1], "log10_prefactor": 18.3}, {"step": "CoCp2* → Co(Cp)* + (Cp)*", "rev-vdW-DF2": [-1.57, 1.0, 3.2, 4.7, 5.8], "r²SCAN+rVV10": [-1.7, 0.91, 4.0, 5.4, 6.5], "optB88-vdW": [-1.46, 1.12, 1.8, 3.6, 4.9], "RPBE": [-0.71, 1.58, -3.0, -0.4, 1.5], "bonds_at_the_saddle": "Co–C 2.00 Å", "log10_prefactor": 13.5}], "CH3CH(CH3)OH*": [{"step": "CH3CH(CH3)OH* → CH3CH(CH3)OH(g)", "rev-vdW-DF2": [0.7, 0.7, 9.6, 10.7, 11.5], "r²SCAN+rVV10": [0.85, 0.85, 8.1, 9.5, 10.4], "optB88-vdW": [0.78, 0.78, 8.8, 10.1, 10.9], "RPBE": [-0.08, 0.0, 13.0, 13.1, 13.1], "log10_prefactor": 16.9}, {"step": "CH3CH(CH3)OH* → CH3CH(CH3)O* + H*", "values": "as above"}, {"step": "CH3CH(CH3)OH* → CH3CH(CH2)OH* + H*", "rev-vdW-DF2": [0.11, 0.86, 4.4, 5.7, 6.7], "r²SCAN+rVV10": [0.01, 0.95, 3.4, 4.9, 6.0], "optB88-vdW": [0.23, 0.96, 3.3, 4.8, 5.9], "RPBE": [0.54, 1.17, 1.0, 3.0, 4.3], "bonds_at_the_saddle": "C–H 1.54 Å", "log10_prefactor": 13.2}], "(Cp)*": [{"step": "(Cp)* → CHCHCHCHCH*", "rev-vdW-DF2": [0.26, 0.79, 4.8, 6.2, 7.1], "r²SCAN+rVV10": [0.16, 0.94, 3.3, 4.9, 6.0], "optB88-vdW": [0.36, 0.86, 4.1, 5.6, 6.6], "RPBE": [0.47, 0.93, 3.3, 4.9, 6.1], "bonds_at_the_saddle": "C–C 2.02 Å", "log10_prefactor": 13.1}, {"step": "(Cp)* → cyclo[CCHCHCHCH]* + H*", "rev-vdW-DF2": [0.62, 1.12, 3.0, 4.9, 6.2], "r²SCAN+rVV10": [0.69, 1.36, 0.4, 2.7, 4.4], "optB88-vdW": [0.66, 1.16, 2.5, 4.5, 5.8], "RPBE": [0.69, 1.21, 2.0, 4.0, 5.5], "bonds_at_the_saddle": "C–H 1.81 Å", "log10_prefactor": 14.7}]}, "the_precursor_alone": {"about": "One dose and purge of the precursor on the clean face at 400 °C, in rev-vdW-DF2's simulation.", "gases_given_off_less_taken_up_per_nm2": {"H2(g)": 6.7, "CoCp2(g)": -1.6, "C2H2(g)": 0.017}, "left_on_each_nm2": {"C*": 4.5, "CCHCC*": 3.0}, "one_of_its_routes": "CoCp2(g) → Co(s) + 2 CCHCC* + 4 H2(g) + 2 C*", "steps": [{"step": "CoCp2(g) → CoCp2*", "values": "as above"}, {"step": "CoCp2* → Co(cyclo[CCHCHCHCH])(Cp)* + H*", "values": "as above"}, {"step": "Co(cyclo[CCHCHCHCH])(Cp)* → Co(Cp)* + cyclo[CCHCHCHCH]*", "values": "as above"}, {"step": "Co(Cp)* → Co* + (Cp)*", "values": "as above"}, {"step": "(Cp)* → CHCHCHCHCH*", "values": "as above"}, {"step": "cyclo[CCHCHCHCH]* → CHCHCHCHC*", "rev-vdW-DF2": [-0.53, 0.38, 8.8, 9.4, 9.9], "r²SCAN+rVV10": [-0.41, 0.42, 8.3, 9.0, 9.5], "optB88-vdW": [-0.5, 0.46, 7.9, 8.7, 9.3], "RPBE": [-0.4, 0.49, 7.5, 8.4, 9.0], "bonds_at_the_saddle": "C–C 1.86 Å", "log10_prefactor": 12.7}, {"step": "CHCHCHCHCH* → CHCHCHCHC* + H*", "rev-vdW-DF2": [-0.18, 0.32, 10.5, 11.0, 11.4], "r²SCAN+rVV10": [0.11, 0.69, 6.6, 7.8, 8.6], "optB88-vdW": [-0.21, 0.32, 10.5, 11.0, 11.4], "RPBE": [-0.18, 0.37, 10.0, 10.6, 11.0], "bonds_at_the_saddle": "C–H 1.63 Å", "log10_prefactor": 13.9}, {"step": "CHCHCHCHC* → CCHCHCHC* + H*", "times": "2", "rev-vdW-DF2": [-0.33, 0.26, 11.5, 11.9, 12.1], "r²SCAN+rVV10": [-0.3, 0.42, 9.8, 10.4, 10.9], "optB88-vdW": [-0.4, 0.25, 11.6, 11.9, 12.2], "RPBE": [-0.6, 0.25, 11.6, 11.9, 12.1], "bonds_at_the_saddle": "C–H 1.60 Å", "log10_prefactor": 14.1}, {"step": "CCHCHCHC* → CCHCCHC* + H*", "times": "2", "rev-vdW-DF2": [0.49, 0.98, 3.8, 5.4, 6.5], "r²SCAN+rVV10": [0.73, 1.3, 0.4, 2.6, 4.1], "optB88-vdW": [0.69, 1.2, 1.5, 3.5, 4.8], "RPBE": [1.01, 1.53, -2.0, 0.6, 2.4], "bonds_at_the_saddle": "C–H 1.63 Å", "log10_prefactor": 14.0}, {"step": "CCHCCHC* → CCHC* + CHC*", "times": "2", "rev-vdW-DF2": [0.32, 1.21, 1.0, 3.2, 4.7], "r²SCAN+rVV10": [0.24, 1.17, 1.5, 3.6, 5.1], "optB88-vdW": [0.35, 1.25, 0.6, 2.9, 4.5], "RPBE": [0.33, 1.27, 0.4, 2.7, 4.3], "bonds_at_the_saddle": "C–C 2.08 Å", "log10_prefactor": 13.8}, {"step": "CCHC* → CHC* + C*", "times": "2", "rev-vdW-DF2": [0.11, 1.08, 2.3, 4.3, 5.6], "r²SCAN+rVV10": [0.18, 1.13, 1.8, 3.8, 5.3], "optB88-vdW": [0.13, 1.1, 2.1, 4.1, 5.5], "RPBE": [0.26, 1.2, 1.0, 3.2, 4.7], "bonds_at_the_saddle": "C–C 2.02 Å", "log10_prefactor": 13.7}, {"step": "CHC* → C2* + H*", "times": "2", "values": "as above"}, {"step": "CHC* + C2* → CCHCC*", "times": "2", "values": "as above"}, {"step": "2 H* → H2*, with no saddle by assumption", "times": "4", "note": "Many starts of H2* fell apart as they relaxed on the learned potential PET-MAD, so the simulation lets it split and rejoin with no saddle, beside any path that has one. DFT didn't test that.", "reaction_energy_eV": {"rev-vdW-DF2": 0.81, "r²SCAN+rVV10": 0.94, "optB88-vdW": 0.78, "RPBE": 0.78}}, {"step": "H2* → H2(g)", "times": "4", "rev-vdW-DF2": [0.29, 0.29, 11.6, 12.0, 12.3], "r²SCAN+rVV10": [0.34, 0.34, 11.0, 11.6, 11.9], "optB88-vdW": [0.22, 0.22, 12.4, 12.7, 12.9], "RPBE": [0.02, 0.02, 13.0, 13.1, 13.1], "log10_prefactor": 14.6}, {"step": "Co* → Co(s)", "values": "as above"}]}, "by_thermodynamics": {"about": "Each reactant's most favourable overall reaction by itself or with the film, whatever its rate, among the calculated solids and this network's gases, by rev-vdW-DF2's free energy at 300 °C.", "CoCp2": {"reaction": "CoCp2(g) → Co(s) + 15/2 C(s) + 5/2 CH4(g)", "electronic energy, and free energy at 200, 300 and 400 °C with each gas at 1 bar, in eV": {"rev-vdW-DF2": [-4.98, -5.65, -5.78, -5.89], "r²SCAN+rVV10": [-5.1, -5.76, -5.89, -6.0], "optB88-vdW": [-5.12, -5.78, -5.91, -6.03], "RPBE": [-3.95, -4.61, -4.74, -4.86]}, "agreement": "The functionals agree on the sign at 300 °C, where they differ by up to 1.17 eV, or 21% of its mean size."}, "CH3CH(CH3)OH": {"reaction": "CH3CH(CH3)OH(g) → 1/2 C(s) + 1/2 CO2(g) + 2 CH4(g)", "electronic energy, and free energy at 200, 300 and 400 °C with each gas at 1 bar, in eV": {"rev-vdW-DF2": [-0.65, -1.7, -1.89, -2.07], "r²SCAN+rVV10": [-0.63, -1.68, -1.87, -2.05], "optB88-vdW": [-0.7, -1.75, -1.94, -2.12], "RPBE": [-0.94, -1.99, -2.18, -2.36]}, "agreement": "The functionals agree on the sign at 300 °C, where they differ by up to 0.31 eV, or 16% of its mean size."}}, "decomposition_in_the_gas": {"method": "Single points in Gaussian bases in our DFT code, on PBE0-D3(BJ) structures, for the single steps that a search with the learned potential OrbMol-v2 found likeliest. Saddles have transition-state theory's rates, and bonds that break without one a ceiling, from rejoining at every collision. The rates are for 10 Pa of the vapour in 100 Pa of N2, and are forward ones alone, so less is lost where the products rejoin. Surfaces, chains and routes of several steps aren't counted, and can be far faster. Against 5 measured rates of silanes' and aluminium alkyls' eliminations at high pressure, the rates were off by a mean factor of 18.1 in ωB97M-V, 19.8 in PBE0-D3(BJ) and 86.0 in r²SCAN-D4. As free-energy barriers, in ωB97M-V, 8 differences between them of over 0.2 eV (0.68 on average) were 29% off, and 100% had the right sign. So ωB97M-V missed our pass mark (tenfold, with differences under 50% off and 85% right in sign). No transition metal's rate was checked, nor the slowing at low pressure. These rates aren't in the simulation.", "CoCp2": {"fastest_at_400_°C": "CoCp2 → CoCp + Cp", "doubts": ["Some of these results are doubtful; see the notes after them."], "log10 of a ceiling on the calculated channels' forward rate per second at 200, 300 and 400 °C": {"ωB97M-V": [-18.3, -11.6, -6.9], "PBE0-D3(BJ)": [-18.1, -11.4, -6.7], "r²SCAN-D4": [-22.8, -15.3, -10.0], "ωB97M(2)": [-30.3, -21.5, -15.3], "CCSD(T)": [-26.1, -18.1, -12.4]}, "notes_on_the_results": {"doubts": ["ωB97M-V's energy of CoCp2 → CoCp + Cp is 71 kJ/mol below CCSD(T)'s 435 (both electronic), so the main value is unsure.", "The energy of CoCp2 → CoCp + Cp by ωB97M(2) lies 68 kJ/mol outside the other functionals' 361 to 404 (all electronic). Either side may be wrong."]}}, "CH3CH(CH3)OH": {"fastest_at_400_°C": "CH3CH(CH3)OH → CH3CHCH2 + H2O", "log10 of the calculated channels' forward rate per second at 200, 300 and 400 °C": {"ωB97M-V": [-16.1, -10.9, -7.3], "PBE0-D3(BJ)": [-15.7, -10.5, -6.9], "r²SCAN-D4": [-14.0, -9.2, -5.6], "ωB97M(2)": [-16.6, -11.3, -7.6], "CCSD(T)": [-16.9, -11.6, -7.8]}}}}, "simulated_growth": {"about": "Simulated every 25 °C. Growth is the metal's atoms a nm² in the last cycle, and counts from 0.15. It's unlimited, as in chemical vapour deposition, if it's over 30 or if a dose of the precursor by itself still deposits over a quarter as much after 200 to 1,900 s of it, on the shared steps, which lack any traps or routes that this cycle's add. That deposit may then still be changing, by tenfold or more. What one reactant deposits otherwise is named at about that share, and etching is a net loss of the metal. Such rates assume an endless supply of gas. Self-limited growth needn't be saturated, since the cycle may clear the residues that stop a reactant by itself. A window is where growth is self-limited, the metal's share of the deposit is within 9 at.% of the film's, the precursor doesn't go on depositing with its residues, and no foreign solid is named. One is named only if it's favoured at the end of every dose (in unlimited growth, of the precursor's), among the elements and the incomplete set of compounds, nearly all binary, that were calculated. The face also has to hold over one atom a nm² of each of its foreign elements, even if only in whole ligands, so a solid may be favoured within a window too. Of several, the one that gains most for each of its atoms is named, though another may be more stable. Where the cycles swing, and no solid passes that test in all of them, one that passes it in over half of them is named. All four functionals put every checked deposition from a halide, a carbonyl or RuO4 too far uphill, by about half of its enthalpy's mean size, so a lack of growth, or etching, may be false even where they agree.", "doubt": "With no Hubbard U, rev-vdW-DF2 forms CoO from its elements with a static energy of -1.58 eV, 32% less in size than r²SCAN+rVV10's -2.33, so it may miss an oxide. The precursor's carbon has no sink in the model's main runs, so any that stays shuts the face, and limits the growth by assumption. A lack of deposition by the precursor alone, or a window's upper end, is therefore no sign that it's stable. In the other limit, if its carbon can also become graphite with no barrier, which may be too easy, the precursor alone first goes on depositing at 200 °C in rev-vdW-DF2. Only bare C atoms and chains become graphite, so any other fragments can jam the face, and delay that by over 100 K. Near or below the simulated amounts of C*, DFT's layers rebuild the face or react, so their saturation is unsure, and a real face may go on reacting.", "rev-vdW-DF2": {"outcomes": {"50 to 650 °C": "no growth of Co, with solid C favoured"}, "°C": [100, 150, 200, 250, 300, 350, 400], "Co in a cycle": [0, 0, 0, 0, 0, 0, 0], "Co from the precursor alone, with no sink for its carbon": [0.0098, 0, 0, 0, 0, 0, 0], "Co from the precursor alone, if its residues can form solids, and its carbon graphite, with no barrier": [0.0098, 0, 0.82, 2.5, 12, 330, 4500], "C left in broken ligands by its first dose": [10, 15, 16, 16, 16, 16, 16], "at_400_°C_where_the_cycles_give_no_growth": {"left_on_each_nm2": {"C*": 6.6, "CCHCC*": 2.3}}}, "r²SCAN+rVV10": {"outcomes": {"50 to 650 °C": "no growth of Co, with solid C favoured"}, "°C": [100, 150, 200, 250, 300, 350, 400], "Co in a cycle": [0, 0, 0, 0, 0, 0, 0], "Co from the precursor alone, with no sink for its carbon": [0, 0.0078, 0, 0, 0, 0, 0], "Co from the precursor alone, if its residues can form solids, and its carbon graphite, with no barrier": [0, 0.0078, 0, 0.51, 3.3, 38, 400], "where_the_layer_swings_from_cycle_to_cycle_so_that_the_last_ones'_mean_is_given": "650 °C", "C left in broken ligands by its first dose": [9.5, 11, 16, 16, 16, 17, 17], "at_400_°C_where_the_cycles_give_no_growth": {"left_on_each_nm2": {"CCHCC*": 4.0, "C*": 0.76, "C2*": 0.074}, "most_limiting_step": "The face is still slowly filling with C, of which the doses remove less than they bring."}}, "optB88-vdW": {"outcomes": {"50 to 650 °C": "no growth of Co, with solid C favoured"}, "°C": [100, 150, 200, 250, 300, 350, 400], "Co in a cycle": [0, 0, 0, 0, 0, 0, 0], "Co from the precursor alone, with no sink for its carbon": [0, 0, 0, 0, 0, 0, 0], "Co from the precursor alone, if its residues can form solids, and its carbon graphite, with no barrier": [0, 0, 0, 1.4, 4.7, 63, 670], "C left in broken ligands by its first dose": [11, 16, 16, 16, 16, 16, 16], "at_400_°C_where_the_cycles_give_no_growth": {"left_on_each_nm2": {"C*": 4.9, "CCHCC*": 2.9}}}, "RPBE": {"outcomes": {"50 to 550 °C": "no growth of Co", "575 to 650 °C": "no growth of Co, with solid C favoured"}, "°C": [100, 150, 200, 250, 300, 350, 400], "Co in a cycle": [0, 0, 0, 0, 0, 0, 0], "Co from the precursor alone, with no sink for its carbon": [0, 0, 0, 0, 0, 0, 0], "Co from the precursor alone, if its residues can form solids, and its carbon graphite, with no barrier": [0, 0, 0, 0, 0, 0, 0], "C left in broken ligands by its first dose": [0, 0, 0, 0, 0, 0, 0], "at_400_°C_where_the_cycles_give_no_growth": {"left_on_each_nm2": {"C*": 0.13}, "most_limiting_step": "CoCp2* → Co(cyclo[CCHCHCHCH])(Cp)* + H*, in the dose and purge of CoCp2. Its barrier on the bare face is 0.69 eV. Made ten times faster both ways, it raises the growth a few cycles later from 0.00016 to 0.0016, the most of 18 tried that pile up no residue. Over the last 20 of 200 more cycles the mean growth is 0.00077 with that haste, and 0.00015 without."}}, "rev-vdW-DF2, if every adsorbate crowds every other": {"50 to 650 °C": "no growth of Co, with solid C favoured"}}, "one_simulated_cycle": {"about": "Cycle 100 of rev-vdW-DF2's simulation at 400 °C, on each nm². Only the largest amounts are given.", "doses": [{"dose": "CoCp2", "gases_given_off_less_taken_up": {}, "left_after_its_purge": {"C*": 6.5, "CCHCC*": 2.3}}, {"dose": "CH3CH(CH3)OH", "gases_given_off_less_taken_up": {}, "left_after_its_purge": {"C*": 6.6, "CCHCC*": 2.3}}]}, "simulated_window_up_to_400_°C": {"rev-vdW-DF2": "none", "r²SCAN+rVV10": "none", "optB88-vdW": "none", "RPBE": "none", "agreement": "No functional has one.", "rev-vdW-DF2, if every adsorbate crowds every other": "none"}}